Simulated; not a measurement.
{"formula": "RhPd2Sb4", "space_group": "C2/m", "property": "optical response and colour of a metal", "method": {"name": "r²SCAN", "program": "dft", "known_error": "In our tests on 21 metals, its reflectance near 633 nm missed the measured one by 4 percentage points in the median, but by 19 to 28 in copper, TiN and AuAl₂, and in an earlier test by 38 in VN."}, "notes": ["The spectrum is that of independent particles, without local fields or spin–orbit coupling. The free electrons' damping isn't calculated, but taken as 0.1 eV. The transitions between bands are smeared by 0.1 eV, and their lifetimes, which would smooth peaks and dips, are left out.", "A reflectance is a flat surface's at normal incidence, and the colour is that of its mirror reflection in daylight. They and ε are means over polarisations. The film is free-standing and has that mean ε, and the sunlight is AM1.5G. The sphere is far smaller than the wavelength, and a value for a range is a mean over photon energy.", "The lowest plasmon is taken as the first energy at which ε₁ rises through zero with an ε₂ under 2, or under 5 if that zero is sharp. The strongest peak of energy loss can lie far higher. Over 8 eV ε₁ often grazes zero, so the plasmon can be many eV wide, and another zero could have counted. Its energy hasn't been tested against measurement."], "values": {"unscreened_plasma_energy_of_free_electrons_eV": 4.88, "least_unscreened_plasma_energy_over_polarisations_eV": 3.6, "polarisation_of_plasmon_and_onset": "in the direction in which the crystal conducts best", "lowest_plasmon_eV": 16.79, "interband_onset_eV": null, "reflectance_percent": {"450 nm": 57, "550 nm": 58, "633 nm": 59, "650 nm": 60}, "permittivity_at_633_nm": {"ε1": -5.2, "ε2": 21}, "interband_ε2": {"0.5 eV": 52, "0.75 eV": 53, "1 eV": 42, "1.25 eV": 34, "1.5 eV": 29, "2 eV": 21, "3 eV": 14, "5 eV": 6.4}, "plasmonic_quality_−ε1/ε2_at_633_nm": 0.25, "colour_CIELAB": {"L*": 80, "a*": 1, "b*": 1, "C*": 1}, "sunlight_absorbed_by_an_opaque_piece_percent": 37, "daylight_through_a_10_nm_film_percent": 22, "width_of_hyperbolic_range_eV": 0.0, "absorption_of_a_small_sphere_in_water_um2_per_um3": {"400 to 700 nm": 15, "700 to 1350 nm": 4.3}, "mean_interband_ε2_from_800_to_2500_nm": 42}, "structure": {"cell": {"a": 12.598, "b": 4.057, "c": 6.786, "beta": 119.71}, "sites": [["Rh", "2a", 0, 0, 0], ["Pd", "4i", 0.2647, 0, 0.2849], ["Sb", "4i", 0.106, 0, 0.4533], ["Sb", "4i", 0.3699, 0, 0.023]], "relaxed_in": "r²SCAN", "starting_structure": "a calculated one from the Alexandria database"}, "ground_state": {"method": "r²SCAN", "program": "dft", "energy_above_hull_meV_per_atom": 50, "magnetic_order": "none"}, "notes_on_the_results": {"notes": ["The free electrons' plasma energy is 4.88 eV (6.3 along b, 4.3 at 4° from c and 3.6 nearly perpendicular to the bc plane). The plasmon is given for light polarised in the direction in which the crystal conducts best. With the transitions between bands, the lowest plasmon lies at 16.79 eV, where that polarisation's ε₁ rises through zero and ε₂, with the free electrons' part, is 0.80.", "For light polarised in the direction in which the crystal conducts best, the ε₂ of the transitions between bands is already over 1 at 0.3 eV, the lowest energy that is looked at, so no onset is given. A clear window, in which it stays under 1 just above the plasmon, is looked for only where the plasmon lies under 5 eV.", "At 633 nm, depending on the polarisation, the reflectance runs from 56 to 65%, a contrast of 9 points.", "The absorption of a small sphere of it in water has no strong, clear peak between 0.5 and 5 eV, but rises to 83 μm² per μm³ by 5 eV. The sphere's plasmon needs ε₁ near −3.5 and a small ε₂.", "From 0.45 eV to 1.72 eV, ε₁ is negative for one polarisation and positive for another, and that is the widest of several such stretches. But to count as hyperbolic it has to be larger in size than ε₂ in both, and no such range is 0.05 eV wide. Within that stretch it comes nearest at 0.60 eV, where ε is −82 + 69i along b and 13 + 68i at 3° from a."]}, "run_times": {"this_property": ["r²SCAN single point with independent-particle optics (7 atoms, 480 k-points, 240-point k-mesh for the optics, 117 bands, k·p interpolation between the k-points): 91 s on 4 vCPUs (AMD EPYC)."]}}